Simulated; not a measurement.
{"material": "amorphous Sc₀.₉Ba₀.₁O₁.₄₅ on 4H-SiC", "family": "amorphous insulators on GaN and silicon carbide", "design": {"channel": "4H-SiC", "host": "Sc", "guest": "Ba", "share": 0.1, "nitrogen": 0}, "what": "one periodic stack of amorphous Sc₀.₉Ba₀.₁O₁.₄₅ and 4H-SiC(0001), with two interfaces", "formula": "Ba4Sc36C120H24O70Si120", "method": "Quenched from the melt with the learned potential PET-MAD, and partly relaxed in r²SCAN with the channel's inner planes held. The barriers use this stack's line-up, HSE06 edges for the channel, and dielectric-dependent PBE0 edges for the vibrating glass. The channel is two mirrored halves, whose backs are capped with hydrogen and face each other across a gap.", "check_against_measurements": {"summary": "Barriers for holes were compared with 18 photoemission values from three groups, mostly of simple oxides on GaN. A change of insulator within one group's values was 0.63 eV off, against 1.03 eV for predicting no change, but among the metal oxides alone it was hardly better than predicting no change. Barriers for electrons failed the same check (1.6 eV off, no better than no change), and oxynitrides, the interface's own dipole and the other properties are unchecked.", "properties": {"barrier for holes": {"bar": "missed, with an error in a change of 0.63 eV, where 0.5 was allowed and predicting no change gives 1.03", "least_change_taken_as_resolved": "0.65 eV"}}, "failed": {"barrier for electrons": "an error in a change of 1.63 eV, against a bar of 0.50 and 1.60 for predicting no change"}}, "known_limit": "Against 12 measured cases on GaN and SiC, ten of this method's conduction edges were within about 0.8 eV, as often high as low. MgO's was about 3 eV too low, and that of an oxide of Al and Ti 1.5 eV too high. So a change in the barrier for electrons between insulators was no better than predicting none.", "caveats": ["By our own rule, a cell is partly crystallised if its cations' strongest Bragg peak is over half a perfect crystal's. Glassy ones have 0.15 to 0.4 of it, and some lie between.", "The hybrid's gaps of these glasses can miss those of real films by about 2 eV either way. Silica's is 9.9 eV against a measured 8.9 (Afanas'ev and Stesmans, 2000), and MgO's barriers on GaN are 2.3 eV for holes and 0.1 for electrons, against a measured 1.2 and 2.8 (Supardan and colleagues, 2019)."], "quench_ps": 13.8, "partly_crystallised": false, "strongest_bragg_peak_of_the_cations": 0.252, "barriers_ev": {"electrons": 1.021, "holes": 1.718}, "r2scan_gap_at_one_k_point_ev": 1.801, "largest_force_left_ev_angstrom": 0.072, "structure_from_learned_potential": {"lattice_angstrom": [[9.228, 5.328, 0.0], [-9.228, 5.328, 0.0], [0.0, 0.0, 46.284]], "sites_fractional": [["Si", 0.9969, 0.5042, 0.593], ["Si", 0.1597, 0.8367, 0.5947], ["Si", 0.0016, 0.0072, 0.5927], ["Si", 0.1695, 0.3383, 0.5898], ["Si", 0.3299, 0.6713, 0.5928], ["Si", 0.331, 0.1716, 0.5934], ["Si", 0.4997, 0.5048, 0.5923], ["Si", 0.6586, 0.8313, 0.5916], ["Si", 0.4956, 0.9982, 0.5942], ["Si", 0.6641, 0.3392, 0.5944], ["Si", 0.8311, 0.6743, 0.5946], ["Si", 0.8323, 0.1711, 0.5826], ["C", 0.1626, 0.6701, 0.5793], ["C", 0.3311, 0.003, 0.5804], ["C", 0.1662, 0.1698, 0.5778], ["C", 0.3342, 0.5061, 0.5781], ["C", 0.4959, 0.8355, 0.5782], ["C", 0.4986, 0.3359, 0.579], ["C", 0.6658, 0.6695, 0.5783], ["C", 0.8308, 0.0016, 0.5788], ["C", 0.6634, 0.17, 0.5798], ["C", 0.8307, 0.5045, 0.5802], ["C", 0.9963, 0.8382, 0.579], ["C", 0.0003, 0.3385, 0.5777], ["Si", 0.1659, 0.6679, 0.5384], ["Si", 0.3324, 0.9999, 0.5389], ["Si", 0.1673, 0.1666, 0.5375], ["Si", 0.3344, 0.5016, 0.5376], ["Si", 0.4983, 0.833, 0.5378], ["Si", 0.4998, 0.3339, 0.5382], ["Si", 0.6665, 0.6667, 0.5379], ["Si", 0.8331, 0.9989, 0.537], ["Si", 0.6646, 0.1671, 0.5374], ["Si", 0.8328, 0.5017, 0.5387], ["Si", 0.9995, 0.8339, 0.5384], ["Si", 0.0009, 0.3353, 0.5365], ["C", 0.1667, 0.5, 0.5242], ["C", 0.3333, 0.8333, 0.5242], ["C", 0.1667, 1.0, 0.5242], ["C", 0.3333, 0.3333, 0.5242], ["C", 0.5, 0.6667, 0.5242], ["C", 0.5, 0.1667, 0.5242], ["C", 0.6667, 0.5, 0.5242], ["C", 0.8333, 0.8333, 0.5242], ["C", 0.6667, 1.0, 0.5242], ["C", 0.8333, 0.3333, 0.5242], ["C", 0.0, 0.6667, 0.5242], ["C", 0.0, 0.1667, 0.5242], ["Si", 0.1667, 0.5, 0.4833], ["Si", 0.3333, 0.8333, 0.4833], ["Si", 0.1667, 1.0, 0.4833], ["Si", 0.3333, 0.3333, 0.4833], ["Si", 0.5, 0.6667, 0.4833], ["Si", 0.5, 0.1667, 0.4833], ["Si", 0.6667, 0.5, 0.4833], ["Si", 0.8333, 0.8333, 0.4833], ["Si", 0.6667, 1.0, 0.4833], ["Si", 0.8333, 0.3333, 0.4833], ["Si", 0.0, 0.6667, 0.4833], ["Si", 0.0, 0.1667, 0.4833], ["C", 0.1667, 0.6667, 0.4697], ["C", 0.3333, 0.0, 0.4697], ["C", 0.1667, 0.1667, 0.4697], ["C", 0.3333, 0.5, 0.4697], ["C", 0.5, 0.8333, 0.4697], ["C", 0.5, 0.3333, 0.4697], ["C", 0.6667, 0.6667, 0.4697], ["C", 0.8333, 0.0, 0.4697], ["C", 0.6667, 0.1667, 0.4697], ["C", 0.8333, 0.5, 0.4697], ["C", 0.0, 0.8333, 0.4697], ["C", 0.0, 0.3333, 0.4697], ["Si", 0.1667, 0.6667, 0.4289], ["Si", 0.3333, 0.0, 0.4289], ["Si", 0.1667, 0.1667, 0.4289], ["Si", 0.3333, 0.5, 0.4289], ["Si", 0.5, 0.8333, 0.4289], ["Si", 0.5, 0.3333, 0.4289], ["Si", 0.6667, 0.6667, 0.4289], ["Si", 0.8333, 0.0, 0.4289], ["Si", 0.6667, 0.1667, 0.4289], ["Si", 0.8333, 0.5, 0.4289], ["Si", 0.0, 0.8333, 0.4289], ["Si", 0.0, 0.3333, 0.4289], ["C", 1.0, 0.5, 0.4154], ["C", 0.1667, 0.8333, 0.4154], ["C", 0.0, 0.0, 0.4154], ["C", 0.1667, 0.3333, 0.4154], ["C", 0.3333, 0.6667, 0.4154], ["C", 0.3333, 0.1667, 0.4154], ["C", 0.5, 0.5, 0.4154], ["C", 0.6667, 0.8333, 0.4154], ["C", 0.5, 1.0, 0.4154], ["C", 0.6667, 0.3333, 0.4154], ["C", 0.8333, 0.6667, 0.4154], ["C", 0.8333, 0.1667, 0.4154], ["Si", 1.0, 0.5, 0.3745], ["Si", 0.1667, 0.8333, 0.3745], ["Si", 0.0, 0.0, 0.3745], ["Si", 0.1667, 0.3333, 0.3745], ["Si", 0.3333, 0.6667, 0.3745], ["Si", 0.3333, 0.1667, 0.3745], ["Si", 0.5, 0.5, 0.3745], ["Si", 0.6667, 0.8333, 0.3745], ["Si", 0.5, 1.0, 0.3745], ["Si", 0.6667, 0.3333, 0.3745], ["Si", 0.8333, 0.6667, 0.3745], ["Si", 0.8333, 0.1667, 0.3745], ["C", 0.1667, 0.6667, 0.3609], ["C", 0.3333, 0.0, 0.3609], ["C", 0.1667, 0.1667, 0.3609], ["C", 0.3333, 0.5, 0.3609], ["C", 0.5, 0.8333, 0.3609], ["C", 0.5, 0.3333, 0.3609], ["C", 0.6667, 0.6667, 0.3609], ["C", 0.8333, 0.0, 0.3609], ["C", 0.6667, 0.1667, 0.3609], ["C", 0.8333, 0.5, 0.3609], ["C", 0.0, 0.8333, 0.3609], ["C", 0.0, 0.3333, 0.3609], ["H", 0.1667, 0.6667, 0.3377], ["H", 0.3333, 0.0, 0.3377], ["H", 0.1667, 0.1667, 0.3377], ["H", 0.3333, 0.5, 0.3377], ["H", 0.5, 0.8333, 0.3377], ["H", 0.5, 0.3333, 0.3377], ["H", 0.6667, 0.6667, 0.3377], ["H", 0.8333, 0.0, 0.3377], ["H", 0.6667, 0.1667, 0.3377], ["H", 0.8333, 0.5, 0.3377], ["H", 0.0, 0.8333, 0.3377], ["H", 0.0, 0.3333, 0.3377], ["Si", 0.9996, 0.4979, 0.0001], ["Si", 0.1656, 0.8321, 0.9973], ["Si", 0.0068, 0.0016, 0.0001], ["Si", 0.1677, 0.3354, 0.9995], ["Si", 0.3348, 0.6674, 0.0076], ["Si", 0.3352, 0.173, 0.9987], ["Si", 0.5081, 0.5045, 0.0005], ["Si", 0.6726, 0.8353, 0.9992], ["Si", 0.5015, 0.0048, 0.9972], ["Si", 0.6677, 0.3331, 0.998], ["Si", 0.8371, 0.6683, 0.0001], ["Si", 0.8373, 0.1701, 0.9995], ["C", 0.1673, 0.6669, 0.0135], ["C", 0.3333, 0.0015, 0.0114], ["C", 0.1698, 0.1711, 0.0135], ["C", 0.3369, 0.5008, 0.0136], ["C", 0.5032, 0.8364, 0.0119], ["C", 0.5029, 0.3359, 0.0135], ["C", 0.6711, 0.6705, 0.0139], ["C", 0.8364, 0.0017, 0.0131], ["C", 0.6681, 0.1667, 0.0127], ["C", 0.8344, 0.4998, 0.0132], ["C", 0.0033, 0.8338, 0.0137], ["C", 0.0028, 0.3349, 0.0139], ["Si", 0.1659, 0.6669, 0.055], ["Si", 0.3332, 0.0009, 0.0532], ["Si", 0.1671, 0.1672, 0.0542], ["Si", 0.3336, 0.4991, 0.0552], ["Si", 0.5015, 0.8351, 0.0546], ["Si", 0.5009, 0.3335, 0.0541], ["Si", 0.6682, 0.6675, 0.0544], ["Si", 0.834, 0.0002, 0.054], ["Si", 0.6666, 0.167, 0.0537], ["Si", 0.8328, 0.4993, 0.054], ["Si", 0.0008, 0.8337, 0.0541], ["Si", 0.9998, 0.3329, 0.0544], ["C", 0.1667, 0.5, 0.0679], ["C", 0.3333, 0.8333, 0.0679], ["C", 0.1667, 1.0, 0.0679], ["C", 0.3333, 0.3333, 0.0679], ["C", 0.5, 0.6667, 0.0679], ["C", 0.5, 0.1667, 0.0679], ["C", 0.6667, 0.5, 0.0679], ["C", 0.8333, 0.8333, 0.0679], ["C", 0.6667, 1.0, 0.0679], ["C", 0.8333, 0.3333, 0.0679], ["C", 0.0, 0.6667, 0.0679], ["C", 0.0, 0.1667, 0.0679], ["Si", 0.1667, 0.5, 0.1088], ["Si", 0.3333, 0.8333, 0.1088], ["Si", 0.1667, 1.0, 0.1088], ["Si", 0.3333, 0.3333, 0.1088], ["Si", 0.5, 0.6667, 0.1088], ["Si", 0.5, 0.1667, 0.1088], ["Si", 0.6667, 0.5, 0.1088], ["Si", 0.8333, 0.8333, 0.1088], ["Si", 0.6667, 1.0, 0.1088], ["Si", 0.8333, 0.3333, 0.1088], ["Si", 0.0, 0.6667, 0.1088], ["Si", 0.0, 0.1667, 0.1088], ["C", 0.1667, 0.6667, 0.1224], ["C", 0.3333, 0.0, 0.1224], ["C", 0.1667, 0.1667, 0.1224], ["C", 0.3333, 0.5, 0.1224], ["C", 0.5, 0.8333, 0.1224], ["C", 0.5, 0.3333, 0.1224], ["C", 0.6667, 0.6667, 0.1224], ["C", 0.8333, 0.0, 0.1224], ["C", 0.6667, 0.1667, 0.1224], ["C", 0.8333, 0.5, 0.1224], ["C", 0.0, 0.8333, 0.1224], ["C", 0.0, 0.3333, 0.1224], ["Si", 0.1667, 0.6667, 0.1632], ["Si", 0.3333, 0.0, 0.1632], ["Si", 0.1667, 0.1667, 0.1632], ["Si", 0.3333, 0.5, 0.1632], ["Si", 0.5, 0.8333, 0.1632], ["Si", 0.5, 0.3333, 0.1632], ["Si", 0.6667, 0.6667, 0.1632], ["Si", 0.8333, 0.0, 0.1632], ["Si", 0.6667, 0.1667, 0.1632], ["Si", 0.8333, 0.5, 0.1632], ["Si", 0.0, 0.8333, 0.1632], ["Si", 0.0, 0.3333, 0.1632], ["C", 1.0, 0.5, 0.1767], ["C", 0.1667, 0.8333, 0.1767], ["C", 0.0, 0.0, 0.1767], ["C", 0.1667, 0.3333, 0.1767], ["C", 0.3333, 0.6667, 0.1767], ["C", 0.3333, 0.1667, 0.1767], ["C", 0.5, 0.5, 0.1767], ["C", 0.6667, 0.8333, 0.1767], ["C", 0.5, 1.0, 0.1767], ["C", 0.6667, 0.3333, 0.1767], ["C", 0.8333, 0.6667, 0.1767], ["C", 0.8333, 0.1667, 0.1767], ["Si", 1.0, 0.5, 0.2176], ["Si", 0.1667, 0.8333, 0.2176], ["Si", 0.0, 0.0, 0.2176], ["Si", 0.1667, 0.3333, 0.2176], ["Si", 0.3333, 0.6667, 0.2176], ["Si", 0.3333, 0.1667, 0.2176], ["Si", 0.5, 0.5, 0.2176], ["Si", 0.6667, 0.8333, 0.2176], ["Si", 0.5, 1.0, 0.2176], ["Si", 0.6667, 0.3333, 0.2176], ["Si", 0.8333, 0.6667, 0.2176], ["Si", 0.8333, 0.1667, 0.2176], ["C", 0.1667, 0.6667, 0.2312], ["C", 0.3333, 0.0, 0.2312], ["C", 0.1667, 0.1667, 0.2312], ["C", 0.3333, 0.5, 0.2312], ["C", 0.5, 0.8333, 0.2312], ["C", 0.5, 0.3333, 0.2312], ["C", 0.6667, 0.6667, 0.2312], ["C", 0.8333, 0.0, 0.2312], ["C", 0.6667, 0.1667, 0.2312], ["C", 0.8333, 0.5, 0.2312], ["C", 0.0, 0.8333, 0.2312], ["C", 0.0, 0.3333, 0.2312], ["H", 0.1667, 0.6667, 0.2543], ["H", 0.3333, 0.0, 0.2543], ["H", 0.1667, 0.1667, 0.2543], ["H", 0.3333, 0.5, 0.2543], ["H", 0.5, 0.8333, 0.2543], ["H", 0.5, 0.3333, 0.2543], ["H", 0.6667, 0.6667, 0.2543], ["H", 0.8333, 0.0, 0.2543], ["H", 0.6667, 0.1667, 0.2543], ["H", 0.8333, 0.5, 0.2543], ["H", 0.0, 0.8333, 0.2543], ["H", 0.0, 0.3333, 0.2543], ["O", 0.6212, 0.6526, 0.8018], ["O", 0.9235, 0.6411, 0.8522], ["Sc", 0.2036, 0.3724, 0.8259], ["Sc", 0.1675, 0.2099, 0.6563], ["O", 0.9728, 0.7399, 0.6921], ["Sc", 0.2525, 0.9546, 0.8824], ["O", 0.1798, 0.354, 0.9643], ["Sc", 0.9802, 0.0383, 0.8222], ["O", 0.4444, 0.5116, 0.7403], ["O", 0.8375, 0.8676, 0.8485], ["O", 0.0045, 0.5598, 0.735], ["Sc", 0.3331, 0.5745, 0.7093], ["O", 0.06, 0.9185, 0.8029], ["O", 0.9955, 0.4863, 0.6281], ["O", 0.9562, 0.036, 0.7386], ["O", 0.8558, 0.1786, 0.9643], ["O", 0.0051, 0.0266, 0.6278], ["O", 0.5082, 0.5099, 0.6275], ["O", 0.5017, 0.0074, 0.9621], ["Sc", 0.5148, 0.6745, 0.7706], ["O", 0.2812, 0.5164, 0.7916], ["O", 0.8349, 0.6648, 0.9648], ["O", 0.2113, 0.3879, 0.9072], ["O", 0.3615, 0.4026, 0.8525], ["O", 0.4958, 0.8271, 0.7957], ["Sc", 0.4283, 0.8662, 0.665], ["O", 0.4876, 0.7478, 0.8558], ["Sc", 0.0931, 0.9832, 0.762], ["Sc", 0.6286, 0.1669, 0.7185], ["Sc", 0.3313, 0.7269, 0.827], ["O", 0.4949, 0.5994, 0.9121], ["O", 0.3148, 0.704, 0.741], ["O", 0.8289, 0.6871, 0.63], ["Sc", 0.6304, 0.6865, 0.6579], ["O", 0.9228, 0.772, 0.7508], ["O", 0.4748, 0.7046, 0.6805], ["O", 0.8003, 0.6172, 0.9077], ["Sc", 0.1427, 0.7406, 0.7116], ["Sc", 0.0368, 0.7303, 0.8153], ["O", 0.1081, 0.0215, 0.8785], ["O", 0.8055, 0.8562, 0.6766], ["Sc", 0.0136, 0.2261, 0.7161], ["Sc", 0.9117, 0.8101, 0.8835], ["O", 0.2262, 0.8135, 0.8497], ["Sc", 0.8409, 0.8369, 0.7184], ["Ba", 0.5426, 0.8824, 0.9152], ["O", 0.3209, 0.6711, 0.628], ["O", 0.6784, 0.3925, 0.7335], ["Sc", 0.0243, 0.3564, 0.9355], ["Sc", 0.2669, 0.3438, 0.7629], ["Sc", 0.9845, 0.6463, 0.9374], ["Sc", 0.1265, 0.556, 0.7676], ["Sc", 0.0692, 0.6167, 0.8742], ["Sc", 0.4892, 0.1781, 0.9385], ["Sc", 0.1624, 0.4989, 0.6499], ["Sc", 0.6853, 0.6647, 0.9354], ["Sc", 0.3766, 0.8822, 0.7646], ["O", 0.6796, 0.8388, 0.9636], ["Sc", 0.6588, 0.8182, 0.8253], ["O", 0.3257, 0.1914, 0.6287], ["Sc", 0.8705, 0.0131, 0.9433], ["O", 0.1685, 0.3454, 0.6245], ["O", 0.3341, 0.3587, 0.681], ["O", 0.2865, 0.201, 0.7388], ["O", 0.1485, 0.3987, 0.7389], ["O", 0.194, 0.542, 0.851], ["O", 0.151, 0.208, 0.795], ["O", 0.1455, 0.8001, 0.9632], ["O", 0.5142, 0.5197, 0.9655], ["O", 0.5673, 0.0467, 0.7537], ["O", 0.4387, 0.0419, 0.9023], ["Ba", 0.7838, 0.0776, 0.6518], ["O", 0.4879, 0.2194, 0.6923], ["O", 0.3413, 0.1947, 0.9635], ["O", 0.0947, 0.7812, 0.9017], ["O", 0.5949, 0.0255, 0.6875], ["O", 0.5062, 0.9948, 0.6287], ["O", 0.8258, 0.1938, 0.7283], ["O", 0.2139, 0.7474, 0.7929], ["O", 0.4672, 0.3173, 0.9124], ["O", 0.6539, 0.8307, 0.6262], ["O", 0.9436, 0.5448, 0.791], ["Sc", 0.4952, 0.3445, 0.6534], ["O", 0.1395, 0.8373, 0.6291], ["Sc", 0.9959, 0.8586, 0.6562], ["Sc", 0.3628, 0.3887, 0.9362], ["O", 0.179, 0.5977, 0.6868], ["O", 0.2897, 0.9013, 0.6865], ["O", 0.1127, 0.045, 0.6833], ["O", 0.6271, 0.5178, 0.6814], ["O", 0.0322, 0.2167, 0.8466], ["Sc", 0.0913, 0.1983, 0.8853], ["Ba", 0.6272, 0.4404, 0.8691], ["Ba", 0.8476, 0.4818, 0.6755], ["O", 0.0174, 0.0048, 0.9652], ["O", 0.0016, 0.4964, 0.965], ["O", 0.7962, 0.8589, 0.9125], ["O", 0.2293, 0.9251, 0.7418], ["O", 0.6561, 0.3355, 0.6296], ["Sc", 0.7492, 0.0179, 0.759], ["O", 0.8064, 0.9987, 0.7996], ["Sc", 0.5061, 0.3933, 0.7153], ["O", 0.938, 0.1668, 0.9123], ["Sc", 0.3608, 0.5464, 0.8781], ["Sc", 0.8452, 0.5583, 0.7558], ["Sc", 0.2843, 0.0692, 0.7048], ["O", 0.0348, 0.2825, 0.6745], ["O", 0.6697, 0.8207, 0.7427], ["O", 0.0026, 0.4959, 0.9093], ["O", 0.6567, 0.3218, 0.9633]]}, "structure_after_r2scan": {"lattice_angstrom": [[9.228, 5.328, 0.0], [-9.228, 5.328, 0.0], [0.0, 0.0, 46.284]], "sites_fractional": [["Si", 0.9975, 0.5007, 0.5928], ["Si", 0.161, 0.8332, 0.5946], ["Si", 0.0021, 0.0028, 0.5928], ["Si", 0.1689, 0.3331, 0.5898], ["Si", 0.3305, 0.6682, 0.5925], ["Si", 0.3315, 0.1681, 0.5932], ["Si", 0.4998, 0.5004, 0.5923], ["Si", 0.6574, 0.8268, 0.592], ["Si", 0.4958, 0.9951, 0.5939], ["Si", 0.6649, 0.3357, 0.594], ["Si", 0.8312, 0.6701, 0.5944], ["Si", 0.8323, 0.1682, 0.5825], ["C", 0.1632, 0.6671, 0.5792], ["C", 0.3314, 0.0, 0.5803], ["C", 0.166, 0.166, 0.5778], ["C", 0.3338, 0.5023, 0.5783], ["C", 0.4963, 0.8324, 0.5781], ["C", 0.499, 0.3328, 0.5789], ["C", 0.6656, 0.6662, 0.5785], ["C", 0.8305, 0.9984, 0.5792], ["C", 0.6636, 0.1671, 0.5794], ["C", 0.8316, 0.5015, 0.5801], ["C", 0.9969, 0.8346, 0.5791], ["C", 0.0005, 0.3353, 0.5776], ["Si", 0.1658, 0.6674, 0.5384], ["Si", 0.3324, 0.9993, 0.5389], ["Si", 0.1673, 0.1659, 0.5375], ["Si", 0.3344, 0.5009, 0.5378], ["Si", 0.4982, 0.8322, 0.5379], ["Si", 0.5, 0.3335, 0.5382], ["Si", 0.6663, 0.666, 0.538], ["Si", 0.8329, 0.9984, 0.5371], ["Si", 0.6648, 0.1667, 0.5372], ["Si", 0.833, 0.5013, 0.5387], ["Si", 0.9997, 0.8334, 0.5385], ["Si", 0.0009, 0.3347, 0.5365], ["C", 0.1667, 0.5, 0.5242], ["C", 0.3333, 0.8333, 0.5242], ["C", 0.1667, 1.0, 0.5242], ["C", 0.3333, 0.3333, 0.5242], ["C", 0.5, 0.6667, 0.5242], ["C", 0.5, 0.1667, 0.5242], ["C", 0.6667, 0.5, 0.5242], ["C", 0.8333, 0.8333, 0.5242], ["C", 0.6667, 1.0, 0.5242], ["C", 0.8333, 0.3333, 0.5242], ["C", 0.0, 0.6667, 0.5242], ["C", 0.0, 0.1667, 0.5242], ["Si", 0.1667, 0.5, 0.4833], ["Si", 0.3333, 0.8333, 0.4833], ["Si", 0.1667, 1.0, 0.4833], ["Si", 0.3333, 0.3333, 0.4833], ["Si", 0.5, 0.6667, 0.4833], ["Si", 0.5, 0.1667, 0.4833], ["Si", 0.6667, 0.5, 0.4833], ["Si", 0.8333, 0.8333, 0.4833], ["Si", 0.6667, 1.0, 0.4833], ["Si", 0.8333, 0.3333, 0.4833], ["Si", 0.0, 0.6667, 0.4833], ["Si", 0.0, 0.1667, 0.4833], ["C", 0.1667, 0.6667, 0.4697], ["C", 0.3333, 0.0, 0.4697], ["C", 0.1667, 0.1667, 0.4697], ["C", 0.3333, 0.5, 0.4697], ["C", 0.5, 0.8333, 0.4697], ["C", 0.5, 0.3333, 0.4697], ["C", 0.6667, 0.6667, 0.4697], ["C", 0.8333, 0.0, 0.4697], ["C", 0.6667, 0.1667, 0.4697], ["C", 0.8333, 0.5, 0.4697], ["C", 0.0, 0.8333, 0.4697], ["C", 0.0, 0.3333, 0.4697], ["Si", 0.1667, 0.6667, 0.4289], ["Si", 0.3333, 0.0, 0.4289], ["Si", 0.1667, 0.1667, 0.4289], ["Si", 0.3333, 0.5, 0.4289], ["Si", 0.5, 0.8333, 0.4289], ["Si", 0.5, 0.3333, 0.4289], ["Si", 0.6667, 0.6667, 0.4289], ["Si", 0.8333, 0.0, 0.4289], ["Si", 0.6667, 0.1667, 0.4289], ["Si", 0.8333, 0.5, 0.4289], ["Si", 0.0, 0.8333, 0.4289], ["Si", 0.0, 0.3333, 0.4289], ["C", 1.0, 0.5, 0.4154], ["C", 0.1667, 0.8333, 0.4154], ["C", 0.0, 0.0, 0.4154], ["C", 0.1667, 0.3333, 0.4154], ["C", 0.3333, 0.6667, 0.4154], ["C", 0.3333, 0.1667, 0.4154], ["C", 0.5, 0.5, 0.4154], ["C", 0.6667, 0.8333, 0.4154], ["C", 0.5, 1.0, 0.4154], ["C", 0.6667, 0.3333, 0.4154], ["C", 0.8333, 0.6667, 0.4154], ["C", 0.8333, 0.1667, 0.4154], ["Si", 1.0, 0.5, 0.3745], ["Si", 0.1667, 0.8333, 0.3745], ["Si", 0.0, 0.0, 0.3745], ["Si", 0.1667, 0.3333, 0.3745], ["Si", 0.3333, 0.6667, 0.3745], ["Si", 0.3333, 0.1667, 0.3745], ["Si", 0.5, 0.5, 0.3745], ["Si", 0.6667, 0.8333, 0.3745], ["Si", 0.5, 1.0, 0.3745], ["Si", 0.6667, 0.3333, 0.3745], ["Si", 0.8333, 0.6667, 0.3745], ["Si", 0.8333, 0.1667, 0.3745], ["C", 0.1667, 0.6667, 0.3609], ["C", 0.3333, 0.0, 0.3609], ["C", 0.1667, 0.1667, 0.3609], ["C", 0.3333, 0.5, 0.3609], ["C", 0.5, 0.8333, 0.3609], ["C", 0.5, 0.3333, 0.3609], ["C", 0.6667, 0.6667, 0.3609], ["C", 0.8333, 0.0, 0.3609], ["C", 0.6667, 0.1667, 0.3609], ["C", 0.8333, 0.5, 0.3609], ["C", 0.0, 0.8333, 0.3609], ["C", 0.0, 0.3333, 0.3609], ["H", 0.1667, 0.6667, 0.3377], ["H", 0.3333, 0.0, 0.3377], ["H", 0.1667, 0.1667, 0.3377], ["H", 0.3333, 0.5, 0.3377], ["H", 0.5, 0.8333, 0.3377], ["H", 0.5, 0.3333, 0.3377], ["H", 0.6667, 0.6667, 0.3377], ["H", 0.8333, 0.0, 0.3377], ["H", 0.6667, 0.1667, 0.3377], ["H", 0.8333, 0.5, 0.3377], ["H", 0.0, 0.8333, 0.3377], ["H", 0.0, 0.3333, 0.3377], ["Si", 0.9988, 0.4952, 0.0003], ["Si", 0.1641, 0.829, 0.9974], ["Si", 0.0057, 0.9995, 0.0002], ["Si", 0.1671, 0.3334, 0.9999], ["Si", 0.3338, 0.6656, 0.0076], ["Si", 0.3339, 0.17, 0.9991], ["Si", 0.5067, 0.5017, 0.0008], ["Si", 0.6705, 0.832, 0.9993], ["Si", 0.5005, 0.0017, 0.9974], ["Si", 0.6661, 0.3302, 0.9981], ["Si", 0.8362, 0.6657, 0.0001], ["Si", 0.8363, 0.1674, 0.9996], ["C", 0.1664, 0.6648, 0.0136], ["C", 0.3323, 0.999, 0.0115], ["C", 0.1688, 0.1686, 0.0136], ["C", 0.3361, 0.4993, 0.0138], ["C", 0.5023, 0.8344, 0.0122], ["C", 0.5018, 0.3334, 0.0136], ["C", 0.6703, 0.668, 0.0139], ["C", 0.8353, 0.9992, 0.0131], ["C", 0.6676, 0.1647, 0.0127], ["C", 0.8334, 0.4976, 0.0131], ["C", 0.0022, 0.8319, 0.0136], ["C", 0.0017, 0.3324, 0.014], ["Si", 0.1658, 0.6665, 0.0549], ["Si", 0.3328, 0.0002, 0.0531], ["Si", 0.1668, 0.1668, 0.0542], ["Si", 0.3334, 0.499, 0.0552], ["Si", 0.5011, 0.8345, 0.0546], ["Si", 0.5008, 0.3331, 0.054], ["Si", 0.6682, 0.6671, 0.0544], ["Si", 0.8338, 0.9996, 0.0539], ["Si", 0.6665, 0.1666, 0.0536], ["Si", 0.8325, 0.4987, 0.0539], ["Si", 0.0006, 0.8333, 0.054], ["Si", 0.9996, 0.3325, 0.0544], ["C", 0.1667, 0.5, 0.0679], ["C", 0.3333, 0.8333, 0.0679], ["C", 0.1667, 1.0, 0.0679], ["C", 0.3333, 0.3333, 0.0679], ["C", 0.5, 0.6667, 0.0679], ["C", 0.5, 0.1667, 0.0679], ["C", 0.6667, 0.5, 0.0679], ["C", 0.8333, 0.8333, 0.0679], ["C", 0.6667, 1.0, 0.0679], ["C", 0.8333, 0.3333, 0.0679], ["C", 0.0, 0.6667, 0.0679], ["C", 0.0, 0.1667, 0.0679], ["Si", 0.1667, 0.5, 0.1088], ["Si", 0.3333, 0.8333, 0.1088], ["Si", 0.1667, 1.0, 0.1088], ["Si", 0.3333, 0.3333, 0.1088], ["Si", 0.5, 0.6667, 0.1088], ["Si", 0.5, 0.1667, 0.1088], ["Si", 0.6667, 0.5, 0.1088], ["Si", 0.8333, 0.8333, 0.1088], ["Si", 0.6667, 1.0, 0.1088], ["Si", 0.8333, 0.3333, 0.1088], ["Si", 0.0, 0.6667, 0.1088], ["Si", 0.0, 0.1667, 0.1088], ["C", 0.1667, 0.6667, 0.1224], ["C", 0.3333, 0.0, 0.1224], ["C", 0.1667, 0.1667, 0.1224], ["C", 0.3333, 0.5, 0.1224], ["C", 0.5, 0.8333, 0.1224], ["C", 0.5, 0.3333, 0.1224], ["C", 0.6667, 0.6667, 0.1224], ["C", 0.8333, 0.0, 0.1224], ["C", 0.6667, 0.1667, 0.1224], ["C", 0.8333, 0.5, 0.1224], ["C", 0.0, 0.8333, 0.1224], ["C", 0.0, 0.3333, 0.1224], ["Si", 0.1667, 0.6667, 0.1632], ["Si", 0.3333, 0.0, 0.1632], ["Si", 0.1667, 0.1667, 0.1632], ["Si", 0.3333, 0.5, 0.1632], ["Si", 0.5, 0.8333, 0.1632], ["Si", 0.5, 0.3333, 0.1632], ["Si", 0.6667, 0.6667, 0.1632], ["Si", 0.8333, 0.0, 0.1632], ["Si", 0.6667, 0.1667, 0.1632], ["Si", 0.8333, 0.5, 0.1632], ["Si", 0.0, 0.8333, 0.1632], ["Si", 0.0, 0.3333, 0.1632], ["C", 1.0, 0.5, 0.1767], ["C", 0.1667, 0.8333, 0.1767], ["C", 0.0, 0.0, 0.1767], ["C", 0.1667, 0.3333, 0.1767], ["C", 0.3333, 0.6667, 0.1767], ["C", 0.3333, 0.1667, 0.1767], ["C", 0.5, 0.5, 0.1767], ["C", 0.6667, 0.8333, 0.1767], ["C", 0.5, 1.0, 0.1767], ["C", 0.6667, 0.3333, 0.1767], ["C", 0.8333, 0.6667, 0.1767], ["C", 0.8333, 0.1667, 0.1767], ["Si", 1.0, 0.5, 0.2176], ["Si", 0.1667, 0.8333, 0.2176], ["Si", 0.0, 0.0, 0.2176], ["Si", 0.1667, 0.3333, 0.2176], ["Si", 0.3333, 0.6667, 0.2176], ["Si", 0.3333, 0.1667, 0.2176], ["Si", 0.5, 0.5, 0.2176], ["Si", 0.6667, 0.8333, 0.2176], ["Si", 0.5, 1.0, 0.2176], ["Si", 0.6667, 0.3333, 0.2176], ["Si", 0.8333, 0.6667, 0.2176], ["Si", 0.8333, 0.1667, 0.2176], ["C", 0.1667, 0.6667, 0.2312], ["C", 0.3333, 0.0, 0.2312], ["C", 0.1667, 0.1667, 0.2312], ["C", 0.3333, 0.5, 0.2312], ["C", 0.5, 0.8333, 0.2312], ["C", 0.5, 0.3333, 0.2312], ["C", 0.6667, 0.6667, 0.2312], ["C", 0.8333, 0.0, 0.2312], ["C", 0.6667, 0.1667, 0.2312], ["C", 0.8333, 0.5, 0.2312], ["C", 0.0, 0.8333, 0.2312], ["C", 0.0, 0.3333, 0.2312], ["H", 0.1667, 0.6667, 0.2543], ["H", 0.3333, 0.0, 0.2543], ["H", 0.1667, 0.1667, 0.2543], ["H", 0.3333, 0.5, 0.2543], ["H", 0.5, 0.8333, 0.2543], ["H", 0.5, 0.3333, 0.2543], ["H", 0.6667, 0.6667, 0.2543], ["H", 0.8333, 0.0, 0.2543], ["H", 0.6667, 0.1667, 0.2543], ["H", 0.8333, 0.5, 0.2543], ["H", 0.0, 0.8333, 0.2543], ["H", 0.0, 0.3333, 0.2543], ["O", 0.6123, 0.6243, 0.8022], ["O", 0.9186, 0.6086, 0.8518], ["Sc", 0.2045, 0.3469, 0.8259], ["Sc", 0.168, 0.1976, 0.6564], ["O", 0.9797, 0.7207, 0.6914], ["Sc", 0.2464, 0.9358, 0.8814], ["O", 0.1795, 0.3506, 0.9647], ["Sc", 0.9798, 0.0133, 0.8227], ["O", 0.4432, 0.4839, 0.7404], ["O", 0.8326, 0.843, 0.8485], ["O", 0.0038, 0.5303, 0.7341], ["Sc", 0.3369, 0.5402, 0.7069], ["O", 0.0484, 0.8812, 0.8034], ["O", 0.9988, 0.4801, 0.6279], ["O", 0.952, 0.9971, 0.7379], ["O", 0.855, 0.1726, 0.9644], ["O", 0.0055, 0.0166, 0.6281], ["O", 0.5078, 0.5003, 0.6276], ["O", 0.4991, 0.0004, 0.9623], ["Sc", 0.5041, 0.6431, 0.7709], ["O", 0.2818, 0.4873, 0.7911], ["O", 0.834, 0.6607, 0.9648], ["O", 0.2082, 0.3718, 0.9071], ["O", 0.3592, 0.3779, 0.8533], ["O", 0.4936, 0.8031, 0.7954], ["Sc", 0.439, 0.8523, 0.6635], ["O", 0.4866, 0.7271, 0.8555], ["Sc", 0.0692, 0.9265, 0.762], ["Sc", 0.6293, 0.1405, 0.7183], ["Sc", 0.3293, 0.7039, 0.8273], ["O", 0.4881, 0.591, 0.9131], ["O", 0.3116, 0.6708, 0.7411], ["O", 0.8277, 0.6793, 0.6298], ["Sc", 0.6355, 0.6733, 0.6571], ["O", 0.9038, 0.7271, 0.751], ["O", 0.4772, 0.6865, 0.6799], ["O", 0.7952, 0.6033, 0.908], ["Sc", 0.1455, 0.7114, 0.7109], ["Sc", 0.031, 0.6944, 0.815], ["O", 0.1028, 0.0039, 0.8775], ["O", 0.8101, 0.8409, 0.677], ["Sc", 0.0063, 0.1895, 0.7161], ["Sc", 0.9071, 0.7943, 0.8841], ["O", 0.2232, 0.7902, 0.8495], ["Sc", 0.8237, 0.7987, 0.7185], ["Ba", 0.5362, 0.869, 0.9153], ["O", 0.3233, 0.6664, 0.6279], ["O", 0.6768, 0.3577, 0.7325], ["Sc", 0.0207, 0.3439, 0.9362], ["Sc", 0.2676, 0.3108, 0.7629], ["Sc", 0.9824, 0.6369, 0.9379], ["Sc", 0.1268, 0.522, 0.7666], ["Sc", 0.0673, 0.5958, 0.8744], ["Sc", 0.4851, 0.168, 0.9392], ["Sc", 0.1682, 0.4918, 0.6487], ["Sc", 0.6807, 0.6535, 0.9357], ["Sc", 0.369, 0.8493, 0.764], ["O", 0.6751, 0.8322, 0.9637], ["Sc", 0.6556, 0.7935, 0.8248], ["O", 0.3267, 0.1852, 0.6285], ["Sc", 0.8646, 0.0027, 0.9435], ["O", 0.1654, 0.3335, 0.6246], ["O", 0.3323, 0.3578, 0.6813], ["O", 0.3112, 0.1876, 0.7373], ["O", 0.1417, 0.3583, 0.7397], ["O", 0.1942, 0.5201, 0.8511], ["O", 0.1559, 0.1803, 0.7961], ["O", 0.1434, 0.7944, 0.9633], ["O", 0.5114, 0.5138, 0.9658], ["O", 0.5589, 0.0152, 0.7526], ["O", 0.431, 0.0298, 0.902], ["Ba", 0.7906, 0.072, 0.6496], ["O", 0.484, 0.1987, 0.6901], ["O", 0.3388, 0.1884, 0.9638], ["O", 0.0906, 0.7641, 0.9012], ["O", 0.6061, 0.0115, 0.6859], ["O", 0.5081, 0.9907, 0.6284], ["O", 0.8221, 0.1619, 0.7301], ["O", 0.2096, 0.7158, 0.7927], ["O", 0.4669, 0.3105, 0.9134], ["O", 0.6503, 0.8217, 0.6267], ["O", 0.9439, 0.5074, 0.7903], ["Sc", 0.4974, 0.333, 0.6532], ["O", 0.1425, 0.8304, 0.6291], ["Sc", 0.9976, 0.8452, 0.6563], ["Sc", 0.3593, 0.3789, 0.9371], ["O", 0.1775, 0.5662, 0.6872], ["O", 0.3011, 0.8758, 0.6878], ["O", 0.124, 0.0321, 0.6825], ["O", 0.6285, 0.5028, 0.682], ["O", 0.0292, 0.1947, 0.8463], ["Sc", 0.0874, 0.1821, 0.8855], ["Ba", 0.627, 0.4156, 0.8702], ["Ba", 0.8468, 0.4608, 0.6752], ["O", 0.0152, 0.0018, 0.9653], ["O", 0.0011, 0.4903, 0.9652], ["O", 0.7956, 0.8471, 0.9128], ["O", 0.2187, 0.8909, 0.7418], ["O", 0.6582, 0.3296, 0.6292], ["Sc", 0.7399, 0.9871, 0.7595], ["O", 0.8065, 0.9739, 0.7995], ["Sc", 0.5042, 0.3644, 0.7159], ["O", 0.9344, 0.1548, 0.9123], ["Sc", 0.3603, 0.5263, 0.8781], ["Sc", 0.842, 0.5171, 0.7556], ["Sc", 0.286, 0.042, 0.7047], ["O", 0.0277, 0.255, 0.6752], ["O", 0.6614, 0.7908, 0.7429], ["O", 0.9994, 0.4823, 0.91], ["O", 0.6527, 0.316, 0.9633]]}, "definitions": "The barrier for holes is the channel's valence edge less the insulator's, and that for electrons is the insulator's conduction edge less the channel's. By our own rule, the glass's valence edge passes over one filled level for every 20 anions, which in oxides usually puts it 0.2 to 0.7 eV under the highest, and with nitrogen can put it further. Its conduction edge passes over up to as many empty levels that are spread over fewer than ten atoms.", "run_times": ["r²SCAN and HSE06 on the channel's crystal (8 atoms): 8 s on 16 vCPUs (Intel Xeon).", "melt, quench and vibrations of the glass with PET-MAD, 6 runs (103 atoms): 1,893 to 2,039 s each on 4 vCPUs (AMD EPYC).", "r²SCAN relaxation of the glass in the DFT code, 6 runs (103 atoms): 103 to 408 s each on 16 vCPUs (AMD EPYC).", "levels of the glass in the DFT code, once with HSE06 and twice with dielectric-dependent PBE0, 6 runs (103 atoms): 281 to 485 s each on 16 vCPUs (AMD EPYC).", "melt and quench of the insulator on the channel with PET-MAD, 10 runs (278 atoms): 634 to 1,672 s each on 16 vCPUs (AMD EPYC, Intel Xeon).", "r²SCAN relaxation of the stack in the DFT code, 10 runs (374 atoms): 178 to 445 s each on 16 vCPUs (AMD EPYC, Intel Xeon)."]}